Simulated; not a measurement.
{"film": "Rh", "face": "Rh(211)", "precursor": "Rh(acac)(CO)2", "co_reactants": ["HCOOH"], "abbreviations": {"Hacac": "acetylacetone (enol), C5H8O2", "acac": "acetylacetonate, C5H7O2"}, "about": "A calculated cycle of thermal atomic layer deposition (ALD), in growth on one face of the film itself, so it says nothing of nucleation on another material. Its values are calculated, and use a measurement only where they say so. The precursor and the process may never have been tried, and volatility wasn't calculated. * marks an adsorbed species, (g) a gas and (s) a solid. Formulas show which atoms are joined, and no multiple bonds.", "caveat": "In rev-vdW-DF2's tests of this slab with Cl, CO and an adatom, a finer k-mesh than the energies' moved an energy of adsorption by up to 0.02 eV (1.3%), a wider cell (where the site was the same) by 0.006 eV (0.4%), and more held layers by 0.03 eV (1.7%), where the percentages are of those energies' mean size. The clean slab has no moment in rev-vdW-DF2, but r²SCAN+rVV10 has a magnetic state that is 2 meV an atom lower, which isn't used.", "series": ["Thermal ALD on Rh(211) with HCOOH, in which the metal's precursor changes", "Thermal ALD on Rh(211) from Rh(acac)(CO)2, in which the co-reactant changes", "Thermal ALD from Rh(acac)(CO)2 and HCOOH, in which the film or its face changes"], "conditions": "Rh(acac)(CO)2 at 10 Pa for 2 s, then HCOOH at 100 Pa for 10 s, each followed by 5 s in vacuum.", "method": {"slab": "The slab was cut from the crystal at rev-vdW-DF2's lattice (a = 3.811 Å), and is 8.4 Å thick, with its lowest 50% of atoms held. It has (111) terraces three atoms wide, between (100) steps.", "dft": "Plane-wave PAW DFT in our DFT code. Each adsorbed fragment and each step was calculated alone on a slab about 11 to 14 Å wide. Learned potentials proposed poses and paths, and rev-vdW-DF2 gave the structures and the adsorbates' harmonic vibrations. r²SCAN+rVV10, optB88-vdW and RPBE are single points on those. optB88-vdW is close kin to rev-vdW-DF2, so their agreement shows little. RPBE has no dispersion, and can leave a molecule unbound on those structures, which acts as a false barrier to its landing, so its kinetics means little for bulky precursors.", "network": "The steps were listed by rule: the loss of each ligand, the scissions of small fragments, chosen transfers of H and of ligands, and the ways to volatile products. A step outside that list may be faster. A metal complex or silane that any of our cycles doses is taken only in the pose in which it lands, even where a step makes it on the face. Some have a form that is lower by 0.2 to about 2 eV, so such a step can be far too slow. A larger ligand breaks down only by the one or two routes that a rough search with the learned potential PET-MAD found easiest, and takes H in one order. That choice matters: for one Ru precursor, adding other cycles' carbon fragments cut the growth 7 to 600 times, and the precursor's own deposition thousands of times.", "rates": "Harmonic transition-state theory, on the adsorbates' own modes less a saddle's lowest, with those under 50 cm⁻¹ raised to that, and ideal gases with their full entropy. There's no tunnelling, and equivalent paths count once. Diffusion and a molecule's landing in its adsorbed state are assumed to have no barrier. An atom joins or leaves a solid, with no barrier, as a bare adatom. On a flat face a lone one usually lies well above the solid, so the last ligand may leave more easily at a real step or island. A metal atom can also do so with one of the face's O, as at a kink, and in a further run with one halogen. Either can give etching, which may or may not be real. Where DFT's layers of a compound film's own elements, or of Al or Zn, gather into islands, atoms also pass straight between those and the solids, which can speed etching as well as growth, though a step's values are a lone adatom's. Other atoms first have to leave theirs.", "simulation": "Our own mean-field rate equations, with 15 sites a nm² and nothing fitted to measurements, ran from the clean face for up to 100 cycles. Residues can go on building up for thousands, so even a growth that isn't marked as still changing may later fall, or stop. By-products never return, one with a metal, Si or B but no C or H leaves no faster than its vapour pressure in that functional allows (where it isn't also a reactant, and the calculated solids and 100 Pa of O2 can make it up; RPBE's is often many powers of ten above the others', and can give false etching), and the face keeps its structure. In a cycle, residues stay on top and block the face, and a solid that their chemical potentials favour is only noted. The precursor was also run by itself, on the steps that all its cycles on this face share, and once more with its metal's carbides, nitrides, oxides and phosphides free to grow and one atomic layer of the film within reach. Any carbon of its own can also become graphite, with no barrier, in a third such run, and in no other. In those three its own O, and its N except on a nitride, are crowded as its other fragments are. No other solid has a surface of its own, so the model can miss the growth of an oxide that ends a real window. The cycles ended sooner only where they repeated exactly, or were very slow to integrate. Any others are marked as still changing if their deposit varied by over 5% plus 0.005 atoms a nm² in the last 30, unless they swing. A swing's mean can depend on the time steps. Bare foreign adatoms that are under 1e-20 a site name no solid, unless the face also holds islands of them, or bare carbon chains.", "crowding": "A fragment's binding weakens as in DFT's layers of it, or of one with the same two or more atoms other than H, and steeply beyond the densest, which a small cell can make too sharp for a large ligand. Any other, and NH3, is raised by the layer's spreading pressure times its van der Waals footprint, and if it's volatile by at most its binding. Any attraction in DFT's layers is left out, unless single atoms gather into islands. A gas with a calculated vapour pressure counts as volatile above 1e-4 Pa, a sharp switch that can itself start or stop the growth. Only this cycle's own layers lend their curves, so another cycle on this face may crowd the same fragment differently. A molecule that may lie on top of the layer takes almost no room, so one that evaporates slowly can pile up past a layer. A metal complex's saddle is raised as its reactants are, and any other by the mean of its two sides. There are no hydrogen bonds between unlike species, so NH3 and H2O are hindered too much. In 5678 of our rev-vdW-DF2 calculations of a fragment or a saddle in a layer of another, made after this rule was chosen, the mean rise was 0.52 eV, and 0.80 eV by this rule, whose mean error was 0.50 eV (77% of the rises' mean size). 40% of those layers were of O, CO, Cl or F, and 75% on pure metals. A full layer can jam, since a step's products need their whole size in it, which can give a false lack of growth. Growth can be very sensitive to those sizes: making one residue 7% smaller cut one cycle's a hundredfold, and giving fragments that differ only in H their own sizes, in place of one, moved some onsets by over 200 K, in several functionals alike. The model also assumes that H crowds only H, that bare metal atoms crowd only each other, that a co-reactant's own O, N, halogen, Si, B, Al or Zn species crowd only each other (but for O beside a halide or oxide precursor), and that all the rest crowd each other. In DFT's layers those groups do crowd each other. The assumption stands in for a real layer's defects and for reactions on top of it, so the groups' amounts can add up to more than a real face holds. One further run has a single group. Where a layer was calculated in two cells, and its lone fragment binds more strongly in the wider one than in the narrower, that gain is left out, as is any smaller repulsion."}, "checks_against_measurements": ["This model missed our pass mark against published processes (70% of each outcome right, and temperatures within 50 K, better than guessing their median and 75% in order). So did an earlier version, whose cases guided its changes. It ran at its own doses, on flat faces, and is fitted to no case, but wasn't built blind to any. Growth counted, self-limited or not, at any temperature that the paper tried, unless one foreign solid stayed favoured. The figures are rev-vdW-DF2's. Its new cases are too few for a pass. Of 6 processes that grew the metal, it grew it in 3, but all of those are just old cases with one more dose. In 6 that grew an oxide or a nitride, it grew no metal, but nothing else either. For 7 precursors, its temperatures of decomposition were a mean 219 K from the published ones (42% of the absolute temperature; +162 K with its sign), or 120 K (23%; +40 K) if their carbon can become graphite, against 85 K for guessing their median. Many of the published ones are only upper bounds, and one is disputed. On the old cases, which are no test of the changes, it grew the metal in 19 of the 24 that did (RPBE in 4, and rev-vdW-DF2 in 2 if every adsorbate crowds every other), and wrongly in 3 of the 11 that didn't. It was off by 78 K (16%; +58 K) in 18 lowest reported temperatures of growth, against 47 K for guessing, and by 267 K (50%; +255 K) in 8 of decomposition, or 126 K (24%; +37 K) with graphite, against 86 K. Temperatures outside 50 to 650 °C count as those ends, and without graphite 9 of the 15 precursors didn't decompose below 650 °C. Most of the processes that grew the metal burn the ligands of Ru, Rh or Ir, and none confirms the model's growth from a chloride, or of a silicide or an aluminide.", "Against the tabulated enthalpies of 26 whole reactions of 12 precursors (halides, carbonyls and RuO₄), for each molecule of precursor, the mean absolute error was 1.57 eV (47% of the mean size) in rev-vdW-DF2, 1.59 (47%) in r²SCAN+rVV10, 1.94 (57%) in optB88-vdW and 1.76 (52%) in RPBE. Every one was too far uphill in every method, so the methods' spread doesn't show this error. VASP repeated three of them in all but RPBE, and was a further 0.05 to 0.36 eV uphill (2% to 13% of the error). In rev-vdW-DF2, 93 differences between them of over 0.3 eV (5.1 on average) were 15% off, and 95% had the right sign. So rev-vdW-DF2 missed our pass mark (0.5 eV and 15%). For 3 that burn two precursors' ligands, the mean absolute error was 5.53 eV (8.9% of the mean size) in rev-vdW-DF2, 4.46 (7.1%) in r²SCAN+rVV10, 5.67 (9.1%) in optB88-vdW and 4.88 (7.8%) in RPBE. So rev-vdW-DF2 missed our pass mark (the same).", "Against 15 barriers of small molecules on Ru, Rh, Ir and NiAl, derived from measurements (three are those of functionals that match molecular beams, one of them RPBE), the mean absolute error was 0.41 eV (46% of the mean size) in rev-vdW-DF2, 0.50 (55%) in r²SCAN+rVV10, 0.35 (39%) in optB88-vdW and 0.16 (18%) in RPBE. On average rev-vdW-DF2 put the 7 from the gas 0.56 eV (77%) too low, the 5 splittings on the surface 0.29 eV (31%) too low and the 3 recombinations 0.28 eV (22%) too high. In rev-vdW-DF2, 29 differences between them of over 0.2 eV (0.87 on average) were 58% off, and 86% had the right sign. So rev-vdW-DF2 missed our pass mark (0.2 eV and 25%, with differences under 50% off and 85% right in sign). RPBE met it. Trends between faces are barely tested. No measured case had a halogen, a precursor or a large ligand, or was on Mo or a silicide.", "Against 9 binding energies of H, O and small molecules on Ru, Rh and Ir, derived from measurements, the mean absolute error was 0.33 eV (29% of the mean size) in rev-vdW-DF2, 0.49 (43%) in r²SCAN+rVV10, 0.33 (29%) in optB88-vdW and 0.29 (25%) in RPBE. In rev-vdW-DF2, all of them were too strong. RPBE's error is mostly that of NH₃ and two alkanes, which it binds too weakly or not at all. In rev-vdW-DF2, 7 differences between them of over 0.2 eV (0.61 on average) were 25% off, and 100% had the right sign. So rev-vdW-DF2 missed our pass mark (0.2 eV and 25%, with differences under 50% off and 85% right in sign). Trends between faces are barely tested. No measured case had a halogen, a precursor or a large ligand, or was on Mo or a compound."], "this_network": {"fragments": 59, "steps": {"with a saddle": 92, "with no saddle on their lowest proposed path": 1}, "layers": 12}, "how_steps_are_given": "Each functional's list is the reaction energy and the barrier (electronic, in eV), and log10 of the rate constant per second at 200, 300 and 400 °C. All are for the bare face, and count from reactants that lie apart, so crowding changes them. A rate is the constant times each reactant's coverage, and a landing's is for one site at its dose's pressure. The bonds and the prefactor are rev-vdW-DF2's, and the prefactor goes with the electronic barrier at 300 °C. The lists of fastest steps rank only scissions, chosen transfers and desorption, and not additions or most other reverse steps, which may be faster.", "cycle": {"simulation": "rev-vdW-DF2's at 375 °C", "outcome": "self-limited growth", "its last cycle's balance for each Rh atom, to two figures, without traces but with side reactions, which an endless supply of gas can make huge": "Rh(acac)(CO)2(g) + 24000 HCOOH(g) → Rh(s) + 6100 CO2(g) + 18000 CO(g) + 6100 H2(g) + 18000 H2O(g)", "route": "One closed route along that cycle's net flows, for one unit of Rh. Others run beside it, so its net reaction needn't be the balance.", "net": {"reaction": "Rh(acac)(CO)2(g) + 6 HCOOH(g) → Rh(s) + 13 CO(g) + 13/2 H2(g) + 3 H2O(g)", "electronic energy, and free energy at 200, 300 and 400 °C with each gas at 1 bar, in eV": {"rev-vdW-DF2": [14.23, 1.7, -0.48, -2.66], "r²SCAN+rVV10": [15.42, 2.88, 0.71, -1.47], "optB88-vdW": [13.43, 0.89, -1.29, -3.46], "RPBE": [12.12, -0.41, -2.59, -4.77]}, "agreement": "The functionals disagree on the sign at 300 °C, where they differ by up to 3.30 eV, or 260% of its mean size.", "by_other_methods": {"about": "Enthalpy at 298 K, partly from measurement. The gases and the solid's free atoms are in each method, in Gaussians, with rev-vdW-DF2's vibrations. The atoms condense by their elements' measured enthalpies of sublimation (CRC Handbook, 2000), and a compound forms from its elements in rev-vdW-DF2. It has no spin–orbit coupling, whose lowering of a heavy atom would put deposition further downhill. No rate or simulation uses it. Against the tabulated enthalpies of 12 reductions of gaseous halides and oxides by H₂, the mean absolute error was 0.46 eV (20% of the mean size) in ωB97M-V, 0.55 (23%) in ωB97M(2) and 0.35 (15%) in CCSD(T). So ωB97M-V missed our pass mark (0.5 eV and 15%). On the 26 reactions by which the slabs' methods were checked, the mean absolute error was 0.72 eV (21% of the mean size) in ωB97M-V, 0.85 (25%) in ωB97M(2) and 0.32 (9.4%) in CCSD(T). On the 3 that burn ligands, the mean absolute error was 1.68 eV (2.7% of the mean size) in ωB97M-V, 1.68 (2.7%) in ωB97M(2) and 0.32 (2.1%) in CCSD(T) (on the 1 that gave a value). No scored case had Rh or Ir.", "enthalpy_at_25_°C_eV": {"CCSD(T)": 7.44, "ωB97M-V": 8.04, "ωB97M(2)": 8.23}}}, "doses": [{"dose": "Rh(acac)(CO)2", "sum": "Rh(acac)(CO)2(g) → Rh(s) + 4 CO(g) + 7/2 H2(g) + 3 C*", "steps": [{"step": "Rh(acac)(CO)2(g) → Rh(acac)(CO)2*", "rev-vdW-DF2": [-4.12, 0.0, 3.7, 3.7, 3.6], "r²SCAN+rVV10": [-4.77, 0.0, 3.7, 3.7, 3.6], "optB88-vdW": [-4.07, 0.0, 3.7, 3.7, 3.6], "RPBE": [-1.68, 0.0, 3.7, 3.7, 3.6]}, {"step": "Rh(acac)(CO)2* → Rh(CO)2* + acac*", "rev-vdW-DF2": [-0.29, 0.33, 9.1, 9.7, 10.1], "r²SCAN+rVV10": [-0.34, 0.34, 9.0, 9.6, 10.0], "optB88-vdW": [-0.22, 0.36, 8.8, 9.4, 9.9], "RPBE": [-0.38, 0.39, 8.5, 9.2, 9.7], "bonds_at_the_saddle": "Rh–O 2.88 Å", "log10_prefactor": 12.6}, {"step": "acac* → CH3C(O)CHC(CH2)O* + H*", "rev-vdW-DF2": [-0.22, 0.56, 7.7, 8.5, 9.0], "r²SCAN+rVV10": [-0.31, 0.52, 8.1, 8.8, 9.3], "optB88-vdW": [-0.15, 0.68, 6.4, 7.4, 8.2], "RPBE": [0.04, 0.82, 4.9, 6.2, 7.1], "bonds_at_the_saddle": "C–H 1.45 Å", "log10_prefactor": 13.4}, {"step": "CH3C(O)CHC(CH2)O* → CH2C(O)CHC(CH2)O* + H*", "rev-vdW-DF2": [-0.23, 0.53, 8.3, 9.0, 9.6], "r²SCAN+rVV10": [-0.37, 0.48, 8.8, 9.4, 9.9], "optB88-vdW": [-0.19, 0.59, 7.7, 8.5, 9.2], "RPBE": [0.18, 0.84, 5.0, 6.4, 7.3], "bonds_at_the_saddle": "C–H 1.42 Å", "log10_prefactor": 13.7}, {"step": "CH2C(O)CHC(CH2)O* → CH2C(O)CHC(CH)O* + H*", "rev-vdW-DF2": [-0.08, 0.58, 8.1, 9.0, 9.6], "r²SCAN+rVV10": [-0.18, 0.55, 8.4, 9.3, 9.8], "optB88-vdW": [0.03, 0.69, 6.9, 8.0, 8.8], "RPBE": [0.11, 0.78, 6.0, 7.3, 8.1], "bonds_at_the_saddle": "C–H 1.61 Å", "log10_prefactor": 14.1}, {"step": "CH2C(O)CHC(CH)O* → CH2C(O)CHC(C)O* + H*", "rev-vdW-DF2": [-0.25, 0.59, 8.3, 9.2, 9.8], "r²SCAN+rVV10": [-0.29, 0.62, 8.0, 9.0, 9.6], "optB88-vdW": [-0.18, 0.69, 7.2, 8.3, 9.1], "RPBE": [-0.32, 0.57, 8.6, 9.4, 10.0], "bonds_at_the_saddle": "C–H 1.46 Å", "log10_prefactor": 14.4}, {"step": "CH2C(O)CHC(C)O* → CHC(O)CHC(C)O* + H*", "rev-vdW-DF2": [0.17, 0.86, 5.3, 6.6, 7.6], "r²SCAN+rVV10": [0.09, 0.85, 5.4, 6.7, 7.7], "optB88-vdW": [0.29, 0.99, 4.0, 5.6, 6.7], "RPBE": [0.39, 1.09, 2.9, 4.7, 6.0], "bonds_at_the_saddle": "C–H 1.61 Å", "log10_prefactor": 14.2}, {"step": "CHC(O)CHC(C)O* → CC(O)CHC(C)O* + H*", "rev-vdW-DF2": [-0.59, 0.54, 9.0, 9.8, 10.4], "r²SCAN+rVV10": [-0.66, 0.52, 9.1, 9.9, 10.4], "optB88-vdW": [-0.49, 0.62, 8.1, 9.0, 9.7], "RPBE": [-0.63, 0.51, 9.3, 10.0, 10.6], "bonds_at_the_saddle": "C–H 1.53 Å", "log10_prefactor": 14.5}, {"step": "CC(O)CHC(C)O* → CHC(C)O* + CCO*", "rev-vdW-DF2": [0.15, 1.38, 0.2, 2.7, 4.5], "r²SCAN+rVV10": [0.2, 1.6, -2.2, 0.8, 2.8], "optB88-vdW": [0.11, 1.29, 1.1, 3.5, 5.1], "RPBE": [-0.28, 1.0, 4.3, 6.1, 7.3], "bonds_at_the_saddle": "C–C 1.95 Å", "log10_prefactor": 14.8}, {"step": "Rh(CO)2* → Rh(CO)* + CO*", "rev-vdW-DF2": [-0.12, 0.19, 10.4, 10.7, 11.0], "r²SCAN+rVV10": [-0.1, 0.2, 10.3, 10.7, 10.9], "optB88-vdW": [-0.12, 0.18, 10.5, 10.9, 11.1], "RPBE": [-0.19, 0.2, 10.3, 10.7, 11.0], "bonds_at_the_saddle": "Rh–C 2.98 Å", "log10_prefactor": 12.4}, {"step": "CHC(C)O* → CCO* + CH*", "rev-vdW-DF2": [-0.44, 0.91, 4.3, 5.9, 7.1], "r²SCAN+rVV10": [-0.55, 0.96, 3.8, 5.5, 6.7], "optB88-vdW": [-0.31, 1.03, 3.0, 4.9, 6.2], "RPBE": [-0.28, 1.11, 2.2, 4.2, 5.6], "bonds_at_the_saddle": "C–C 1.88 Å", "log10_prefactor": 13.9}, {"step": "Rh(CO)* → Rh* + CO*", "rev-vdW-DF2": [-0.03, 0.23, 10.4, 10.9, 11.2], "r²SCAN+rVV10": [-0.03, 0.24, 10.4, 10.9, 11.2], "optB88-vdW": [-0.07, 0.19, 10.9, 11.3, 11.5], "RPBE": [-0.05, 0.16, 11.2, 11.5, 11.7], "bonds_at_the_saddle": "Rh–C 2.53 Å", "log10_prefactor": 12.9}, {"step": "CCO* → CO* + C*", "times": "2", "rev-vdW-DF2": [-0.96, 0.45, 8.7, 9.5, 10.1], "r²SCAN+rVV10": [-1.08, 0.47, 8.5, 9.4, 10.0], "optB88-vdW": [-0.93, 0.45, 8.7, 9.5, 10.1], "RPBE": [-1.0, 0.44, 8.8, 9.6, 10.2], "bonds_at_the_saddle": "C–C 1.90 Å", "log10_prefactor": 13.5}, {"step": "CO* → CO(g)", "times": "4", "rev-vdW-DF2": [2.17, 2.17, -6.7, -2.8, -0.1], "r²SCAN+rVV10": [2.37, 2.37, -8.8, -4.5, -1.6], "optB88-vdW": [2.11, 2.11, -6.1, -2.3, 0.3], "RPBE": [1.76, 1.76, -2.3, 0.9, 3.0], "log10_prefactor": 16.3}, {"step": "CH* → C* + H*", "rev-vdW-DF2": [-0.16, 0.72, 6.8, 7.9, 8.7], "r²SCAN+rVV10": [-0.24, 0.72, 6.8, 7.9, 8.7], "optB88-vdW": [-0.09, 0.81, 5.8, 7.1, 8.0], "RPBE": [-0.11, 0.77, 6.2, 7.5, 8.3], "bonds_at_the_saddle": "C–H 1.37 Å", "log10_prefactor": 14.2}, {"step": "2 H* → H2*, with no saddle by assumption", "times": "7/2", "note": "Many starts of H2* fell apart as they relaxed on the learned potential PET-MAD, so the simulation lets it split and rejoin with no saddle, beside any path that has one. DFT didn't test that.", "reaction_energy_eV": {"rev-vdW-DF2": 0.54, "r²SCAN+rVV10": 0.6, "optB88-vdW": 0.52, "RPBE": 0.48}}, {"step": "H2* → H2(g)", "times": "7/2", "rev-vdW-DF2": [0.59, 0.59, 8.3, 9.3, 10.0], "r²SCAN+rVV10": [0.75, 0.75, 6.5, 7.8, 8.7], "optB88-vdW": [0.52, 0.52, 9.0, 9.8, 10.4], "RPBE": [0.38, 0.38, 10.5, 11.1, 11.5], "log10_prefactor": 14.4}, {"step": "Rh* → Rh(s)", "reaction_energy_eV": {"rev-vdW-DF2": -0.4, "r²SCAN+rVV10": -0.39, "optB88-vdW": -0.38, "RPBE": -0.34}}]}, {"dose": "HCOOH", "sum": "6 HCOOH(g) + 3 C* → 9 CO(g) + 3 H2(g) + 3 H2O(g)", "steps": [{"step": "HCOOH(g) → HCOOH*", "times": "6", "rev-vdW-DF2": [-1.0, 0.0, 5.1, 5.0, 5.0], "r²SCAN+rVV10": [-1.19, 0.0, 5.1, 5.0, 5.0], "optB88-vdW": [-1.03, 0.0, 5.1, 5.0, 5.0], "RPBE": [-0.38, 0.0, 5.1, 4.9, 4.6]}, {"step": "HCOOH* → COOH* + H*", "times": "6", "rev-vdW-DF2": [-0.56, 0.16, 11.6, 11.7, 11.8], "r²SCAN+rVV10": [-0.69, 0.08, 12.4, 12.3, 12.3], "optB88-vdW": [-0.51, 0.23, 10.8, 11.0, 11.2], "RPBE": [-0.49, 0.25, 10.6, 10.9, 11.1], "bonds_at_the_saddle": "C–H 1.37 Å", "log10_prefactor": 13.1}, {"step": "COOH* → CO* + OH*", "times": "6", "rev-vdW-DF2": [-0.97, 0.51, 8.6, 9.5, 10.2], "r²SCAN+rVV10": [-1.05, 0.56, 8.1, 9.1, 9.8], "optB88-vdW": [-0.99, 0.46, 9.1, 9.9, 10.5], "RPBE": [-0.92, 0.47, 9.0, 9.9, 10.4], "bonds_at_the_saddle": "C–O 1.74 Å", "log10_prefactor": 14.0}, {"step": "2 OH* → H2O* + O*", "times": "3", "rev-vdW-DF2": [0.6, 0.68, 6.3, 7.4, 8.1], "r²SCAN+rVV10": [0.72, 0.75, 5.6, 6.7, 7.6], "optB88-vdW": [0.62, 0.68, 6.3, 7.3, 8.1], "RPBE": [0.54, 0.8, 5.0, 6.3, 7.2], "bonds_at_the_saddle": "O–H 1.30 Å, H–O 1.16 Å", "log10_prefactor": 13.3}, {"step": "H2O* → H2O(g)", "times": "3", "rev-vdW-DF2": [0.65, 0.65, 8.3, 9.4, 10.0], "r²SCAN+rVV10": [0.8, 0.8, 6.8, 8.1, 8.9], "optB88-vdW": [0.65, 0.65, 8.3, 9.3, 10.0], "RPBE": [0.23, 0.23, 12.8, 13.0, 13.1], "log10_prefactor": 15.1}, {"step": "C* + O* → CO*", "times": "3", "rev-vdW-DF2": [-0.45, 1.25, -0.7, 1.6, 3.3], "r²SCAN+rVV10": [-0.34, 1.33, -1.5, 1.0, 2.7], "optB88-vdW": [-0.59, 1.19, 0.0, 2.2, 3.7], "RPBE": [-0.75, 1.32, -1.4, 1.0, 2.8], "bonds_at_the_saddle": "C–O 2.04 Å", "log10_prefactor": 12.7}, {"step": "CO* → CO(g)", "times": "9", "values": "as above"}, {"step": "2 H* → H2*, with no saddle by assumption", "times": "3", "values": "as above"}, {"step": "H2* → H2(g)", "times": "3", "values": "as above"}]}]}, "competing_reactions": {"fastest_steps_of_each_reactant_and_ligand": {"Rh(acac)(CO)2*": [{"step": "Rh(acac)(CO)2* → Rh(acac)(CO)* + CO*", "rev-vdW-DF2": [-0.26, 0.12, 11.9, 12.1, 12.2], "r²SCAN+rVV10": [-0.26, 0.13, 11.8, 12.0, 12.2], "optB88-vdW": [-0.25, 0.11, 12.0, 12.2, 12.3], "RPBE": [-0.38, 0.07, 12.3, 12.5, 12.6], "bonds_at_the_saddle": "Rh–C 2.44 Å", "log10_prefactor": 13.1}, {"step": "Rh(acac)(CO)2* → Rh(CO)2* + acac*", "values": "as above"}, {"step": "Rh(acac)(CO)2* → Rh(CH3C(O)CHC(CH2)O)(CO)2* + H*", "rev-vdW-DF2": [-0.28, 0.53, 8.1, 8.8, 9.3], "r²SCAN+rVV10": [-0.4, 0.47, 8.7, 9.3, 9.8], "optB88-vdW": [-0.18, 0.67, 6.5, 7.5, 8.2], "RPBE": [0.03, 0.84, 4.7, 6.0, 7.0], "bonds_at_the_saddle": "C–H 1.47 Å", "log10_prefactor": 13.4}, {"step": "Rh(acac)(CO)2* → Rh(acac)(CO)2(g)", "rev-vdW-DF2": [4.12, 4.12, -25.6, -18.0, -12.7], "r²SCAN+rVV10": [4.77, 4.77, -32.5, -23.7, -17.5], "optB88-vdW": [4.07, 4.07, -25.2, -17.6, -12.3], "RPBE": [1.68, 1.68, 0.3, 3.4, 5.6], "log10_prefactor": 18.2}], "HCOOH*": [{"step": "HCOOH* → COOH* + H*", "values": "as above"}, {"step": "HCOOH* → HCOO* + H*", "rev-vdW-DF2": [-0.83, 0.37, 10.5, 10.9, 11.1], "r²SCAN+rVV10": [-0.97, 0.32, 11.0, 11.3, 11.5], "optB88-vdW": [-0.83, 0.38, 10.4, 10.8, 11.1], "RPBE": [-0.75, 0.57, 8.4, 9.1, 9.7], "bonds_at_the_saddle": "O–H 1.40 Å", "log10_prefactor": 14.1}, {"step": "acac* + HCOOH* → Hacac* + HCOO*", "rev-vdW-DF2": [-0.58, 0.13, 9.9, 10.1, 10.3], "r²SCAN+rVV10": [-0.63, 0.1, 10.2, 10.4, 10.5], "optB88-vdW": [-0.56, 0.12, 10.0, 10.2, 10.4], "RPBE": [-0.53, 0.31, 8.0, 8.5, 8.9], "bonds_at_the_saddle": "O–H 1.51 Å, O–H 1.05 Å", "log10_prefactor": 11.3}, {"step": "HCOOH* → HCOOH(g)", "rev-vdW-DF2": [1.0, 1.0, 6.0, 7.8, 8.9], "r²SCAN+rVV10": [1.19, 1.19, 3.9, 6.0, 7.5], "optB88-vdW": [1.03, 1.03, 5.7, 7.5, 8.7], "RPBE": [0.38, 0.38, 12.6, 13.1, 13.1], "log10_prefactor": 16.5}], "acac*": [{"step": "acac* + HCOOH* → Hacac* + HCOO*", "values": "as above"}, {"step": "acac* → CH3C(O)CHC(CH2)O* + H*", "values": "as above"}], "CO*": [{"step": "CO* → C* + O*", "rev-vdW-DF2": [0.45, 1.7, -5.8, -2.8, -0.6], "r²SCAN+rVV10": [0.34, 1.67, -5.5, -2.5, -0.4], "optB88-vdW": [0.59, 1.78, -6.7, -3.5, -1.2], "RPBE": [0.75, 2.07, -9.8, -6.0, -3.4], "bonds_at_the_saddle": "C–O 2.04 Å", "log10_prefactor": 12.2}, {"step": "CO* → CO(g)", "values": "as above"}]}, "the_precursor_alone": {"about": "One dose and purge of the precursor on the clean face at 400 °C, in rev-vdW-DF2's simulation.", "gases_given_off_less_taken_up_per_nm2": {"CO(g)": 15, "H2(g)": 14, "Rh(acac)(CO)2(g)": -3.9}, "left_on_each_nm2": {"C2*": 4.2, "C*": 3.1}, "one_of_its_routes": "Rh(acac)(CO)2(g) → Rh(s) + 4 CO(g) + 7/2 H2(g) + 3/2 C2*", "steps": [{"step": "Rh(acac)(CO)2(g) → Rh(acac)(CO)2*", "values": "as above"}, {"step": "Rh(acac)(CO)2* → Rh(CO)2* + acac*", "values": "as above"}, {"step": "acac* → CH3C(O)CHC(CH2)O* + H*", "values": "as above"}, {"step": "CH3C(O)CHC(CH2)O* → CH2C(O)CHC(CH2)O* + H*", "values": "as above"}, {"step": "CH2C(O)CHC(CH2)O* → CH2C(O)CHC(CH)O* + H*", "values": "as above"}, {"step": "CH2C(O)CHC(CH)O* → CH2C(O)CHC(C)O* + H*", "values": "as above"}, {"step": "CH2C(O)CHC(C)O* → CHC(O)CHC(C)O* + H*", "values": "as above"}, {"step": "CHC(O)CHC(C)O* → CC(O)CHC(C)O* + H*", "values": "as above"}, {"step": "CC(O)CHC(C)O* → CHC(C)O* + CCO*", "values": "as above"}, {"step": "Rh(CO)2* → Rh(CO)* + CO*", "values": "as above"}, {"step": "CHC(C)O* → CCO* + CH*", "values": "as above"}, {"step": "Rh(CO)* → Rh* + CO*", "values": "as above"}, {"step": "CCO* → CO* + C*", "times": "2", "values": "as above"}, {"step": "CO* → CO(g)", "times": "4", "values": "as above"}, {"step": "CH* → C* + H*", "values": "as above"}, {"step": "2 C* → C2*", "times": "3/2", "rev-vdW-DF2": [0.57, 2.02, -8.1, -4.4, -1.8], "r²SCAN+rVV10": [0.72, 2.25, -10.6, -6.4, -3.5], "optB88-vdW": [0.42, 1.91, -7.0, -3.4, -1.0], "RPBE": [0.5, 1.9, -6.9, -3.4, -0.9], "bonds_at_the_saddle": "C–C 1.93 Å", "log10_prefactor": 13.3}, {"step": "2 H* → H2*, with no saddle by assumption", "times": "7/2", "values": "as above"}, {"step": "H2* → H2(g)", "times": "7/2", "values": "as above"}, {"step": "Rh* → Rh(s)", "values": "as above"}]}, "by_thermodynamics": {"about": "Each reactant's most favourable overall reaction by itself or with the film, whatever its rate, among the calculated solids and this network's gases, by rev-vdW-DF2's free energy at 300 °C.", "Rh(acac)(CO)2": {"reaction": "Rh(acac)(CO)2(g) → Rh(s) + 13/4 C(s) + 2 CO2(g) + 7/4 CH4(g)", "electronic energy, and free energy at 200, 300 and 400 °C with each gas at 1 bar, in eV": {"rev-vdW-DF2": [-2.56, -4.16, -4.47, -4.76], "r²SCAN+rVV10": [-2.56, -4.16, -4.46, -4.75], "optB88-vdW": [-2.48, -4.07, -4.38, -4.67], "RPBE": [-2.2, -3.8, -4.1, -4.4]}, "agreement": "The functionals agree on the sign at 300 °C, where they differ by up to 0.37 eV, or 9% of its mean size."}, "HCOOH": {"reaction": "HCOOH(g) → 3/4 CO2(g) + 1/4 CH4(g) + 1/2 H2O(g)", "electronic energy, and free energy at 200, 300 and 400 °C with each gas at 1 bar, in eV": {"rev-vdW-DF2": [-0.48, -0.78, -0.84, -0.9], "r²SCAN+rVV10": [-0.51, -0.81, -0.87, -0.93], "optB88-vdW": [-0.5, -0.8, -0.86, -0.92], "RPBE": [-0.62, -0.92, -0.98, -1.04]}, "agreement": "The functionals agree on the sign at 300 °C, where they differ by up to 0.14 eV, or 16% of its mean size."}}, "decomposition_in_the_gas": {"method": "Single points in Gaussian bases in our DFT code, on PBE0-D3(BJ) structures, for the single steps that a search with the learned potential OrbMol-v2 found likeliest. Saddles have transition-state theory's rates, and bonds that break without one a ceiling, from rejoining at every collision. The rates are for 10 Pa of the vapour in 100 Pa of N2, and are forward ones alone, so less is lost where the products rejoin. Surfaces, chains and routes of several steps aren't counted, and can be far faster. Against 5 measured rates of silanes' and aluminium alkyls' eliminations at high pressure, the rates were off by a mean factor of 18.1 in ωB97M-V, 19.8 in PBE0-D3(BJ) and 86.0 in r²SCAN-D4. As free-energy barriers, in ωB97M-V, 8 differences between them of over 0.2 eV (0.68 on average) were 29% off, and 100% had the right sign. So ωB97M-V missed our pass mark (tenfold, with differences under 50% off and 85% right in sign). No transition metal's rate was checked, nor the slowing at low pressure. These rates aren't in the simulation.", "Rh(acac)(CO)2": {"no_result": "It isn't given here."}, "HCOOH": {"fastest_at_400_°C": "HCOOH → H2O + CO", "log10 of the calculated channels' forward rate per second at 200, 300 and 400 °C": {"ωB97M-V": [-18.4, -13.1, -9.4], "PBE0-D3(BJ)": [-18.0, -12.8, -9.1], "r²SCAN-D4": [-16.7, -11.7, -8.2], "ωB97M(2)": [-18.3, -13.0, -9.3], "CCSD(T)": [-18.4, -13.1, -9.3]}}}}, "simulated_growth": {"about": "Simulated every 25 °C. Growth is the metal's atoms a nm² in the last cycle, and counts from 0.15. It's unlimited, as in chemical vapour deposition, if it's over 30 or if a dose of the precursor by itself still deposits over a quarter as much after 200 to 1,900 s of it, on the shared steps, which lack any traps or routes that this cycle's add. That deposit may then still be changing, by tenfold or more. What one reactant deposits otherwise is named at about that share, and etching is a net loss of the metal. Such rates assume an endless supply of gas. Self-limited growth needn't be saturated, since the cycle may clear the residues that stop a reactant by itself. A window is where growth is self-limited, the metal's share of the deposit is within 9 at.% of the film's, the precursor doesn't go on depositing with its residues, and no foreign solid is named. One is named only if it's favoured at the end of every dose (in unlimited growth, of the precursor's), among the elements and the incomplete set of compounds, nearly all binary, that were calculated. The face also has to hold over one atom a nm² of each of its foreign elements, even if only in whole ligands, so a solid may be favoured within a window too. Of several, the one that gains most for each of its atoms is named, though another may be more stable. All four functionals put every checked deposition from a halide, a carbonyl or RuO4 too far uphill, by about half of its enthalpy's mean size, so a lack of growth, or etching, may be false even where they agree.", "doubt": "In the model all sites are alike, and each fragment and top has the best place that was found, so on this face every site can act as the step's edge, and the terraces have no paths of their own. As the precursor lands, a ligand already lets go of much of its hold on the metal, so its binding includes that, and its first barriers aren't those of the whole molecule. Whether a search finds such a form is partly chance, and can make similar precursors' binding differ by over 2 eV. The precursor's carbon has no sink in the model's main runs, so any that stays shuts the face, and limits the growth by assumption. A lack of deposition by the precursor alone, or a window's upper end, is therefore no sign that it's stable. In the other limit, if its carbon can also become graphite with no barrier, which may be too easy, the precursor alone first goes on depositing at 125 °C in rev-vdW-DF2. Only bare C atoms and chains become graphite, so any other fragments can jam the face, and delay that by over 100 K.", "rev-vdW-DF2": {"outcomes": {"50 to 100 °C": "no growth of Rh, with solid C favoured", "125 to 300 °C": "self-limited growth, with solid C favoured", "325 to 650 °C": "self-limited growth"}, "°C": [100, 150, 200, 250, 300, 350, 400], "Rh in a cycle": [0.032, 1.7, 2.2, 3.0, 3.5, 3.7, 3.8], "Rh from the precursor alone, with no sink for its carbon": [0.0072, 0, 0, 0, 0, 0, 0], "Rh from the precursor alone, if its residues can form solids, and its carbon graphite, with no barrier": [0.021, 5.1, 26, 460, 5600, 45000, 130000], "still_changing_in_the_last_cycle": "175 to 200 °C", "C left in broken ligands by its first dose": [9.9, 13, 11, 11, 11, 11, 12], "at_100_°C_where_the_cycles_give_no_growth": {"left_on_each_nm2": {"CHC(C)O*": 3.7, "CCO*": 1.6, "O*": 1.2, "CO*": 0.9}, "most_limiting_step": "CO* → CO(g), in the dose and purge of HCOOH. Its barrier on the bare face is 2.17 eV. Made ten times faster both ways, it raises the growth a few cycles later from 0.032 to 0.073, the most of 17 tried that pile up no residue. Over the last 20 of 200 more cycles the mean growth is 0.048 with that haste, and 0.03 without."}}, "r²SCAN+rVV10": {"outcomes": {"50 to 125 °C": "no growth of Rh, with solid C favoured", "150 to 325 °C": "self-limited growth, with solid C favoured", "350 to 650 °C": "self-limited growth"}, "°C": [100, 150, 200, 250, 300, 350, 400], "Rh in a cycle": [0, 0.2, 3.5, 3.3, 3.5, 3.6, 3.6], "Rh from the precursor alone, with no sink for its carbon": [0.0054, 0, 0, 0, 0.0071, 0, 0], "Rh from the precursor alone, if its residues can form solids, and its carbon graphite, with no barrier": [0.01, 0.39, 6.6, 37, 480, 4700, 33000], "still_changing_in_the_last_cycle": "125 °C", "C left in broken ligands by its first dose": [12, 12, 13, 11, 11, 11, 12], "at_125_°C_where_the_cycles_give_no_growth": {"left_on_each_nm2": {"CHC(C)O*": 5.2, "H*": 4.6, "O*": 1.3, "CO*": 0.71}, "most_limiting_step": "None was confirmed. Making CO* → CO(g) ten times faster both ways raises the growth a few cycles later from 0.021 to 0.041, the most of 20 tried that pile up no residue, but that gain fades. Over the last 20 of 200 more cycles the mean growth is 0.017 with that haste, and 0.015 without. No other step was followed so long."}}, "optB88-vdW": {"outcomes": {"50 to 125 °C": "no growth of Rh, with solid C favoured", "150 to 300 °C": "self-limited growth, with solid C favoured", "325 to 650 °C": "self-limited growth"}, "°C": [100, 150, 200, 250, 300, 350, 400], "Rh in a cycle": [0, 1.1, 2.4, 2.9, 3.7, 4.2, 4.3], "Rh from the precursor alone, with no sink for its carbon": [0, 0, 0, 0, 0, 0, 0], "Rh from the precursor alone, if its residues can form solids, and its carbon graphite, with no barrier": [0, 6.0, 7.6, 58, 850, 9100, 89000], "still_changing_in_the_last_cycle": "200 °C", "earlier_cycles_that_did_grow_where_the_last_doesn't,_if_ten_or_more": {"100 °C": 11}, "C left in broken ligands by its first dose": [10, 15, 14, 11, 11, 12, 13], "at_125_°C_where_the_cycles_give_no_growth": {"left_on_each_nm2": {"CHC(C)O*": 5.8, "O*": 1.7, "CO*": 0.17}, "most_limiting_step": "CHC(C)O* → CCO* + CH*, in the dose and purge of HCOOH. Its barrier on the bare face is 1.03 eV. Made ten times faster both ways, it raises the growth a few cycles later from 0.069 to 0.59, the most of 22 tried that pile up no residue. Over the last 20 of 200 more cycles the mean growth is 0.62 with that haste, and 0.069 without."}}, "RPBE": {"outcomes": {"50 to 325 °C": "no growth of Rh, with solid C favoured", "350 to 425 °C": "self-limited growth, with solid C favoured", "450 to 650 °C": "self-limited growth"}, "°C": [100, 150, 200, 250, 300, 350, 400], "Rh in a cycle": [0, 0, 0, 0.024, 0.072, 0.18, 0.46], "Rh from the precursor alone, with no sink for its carbon": [0, 0, 0, 0, 0, 0, 0], "Rh from the precursor alone, if its residues can form solids, and its carbon graphite, with no barrier": [0.082, 5.4, 64, 900, 6900, 34000, 100000], "still_changing_in_the_last_cycle": "75 °C", "C left in broken ligands by its first dose": [6.0, 13, 11, 9.6, 9.4, 9.3, 8.9], "at_325_°C_where_the_cycles_give_no_growth": {"left_on_each_nm2": {"C*": 4.7, "C2*": 1.7}, "most_limiting_step": "HCOOH* → COOH* + H*, in the dose and purge of HCOOH. Its barrier on the bare face is 0.25 eV. Made ten times faster both ways, it raises the growth a few cycles later from 0.12 to 4, the most of 25 tried that pile up no residue. Over the last 20 of 200 more cycles the mean growth is 4 with that haste, and 0.12 without."}}, "rev-vdW-DF2, if every adsorbate crowds every other": {"50 to 300 °C": "no growth of Rh, with solid C favoured", "325 °C": "self-limited growth", "350 to 500 °C": "no growth of Rh, with solid C favoured", "525 to 650 °C": "self-limited growth"}}, "one_simulated_cycle": {"about": "Cycle 3 of rev-vdW-DF2's simulation at 375 °C, on each nm². Only the largest amounts are given.", "doses": [{"dose": "Rh(acac)(CO)2", "gases_given_off_less_taken_up": {"CO(g)": 15, "H2(g)": 13, "Rh(acac)(CO)2(g)": -3.7}, "left_after_its_purge": {"C2*": 4.2, "C*": 3.0}}, {"dose": "HCOOH", "gases_given_off_less_taken_up": {"HCOOH(g)": -88000, "CO(g)": 65000, "H2O(g)": 65000, "H2(g)": 22000, "CO2(g)": 22000}, "left_after_its_purge": {"CO*": 0.54, "C*": 0.35}}]}, "simulated_window_up_to_400_°C": {"rev-vdW-DF2": "325 to 400 °C", "r²SCAN+rVV10": "350 to 400 °C", "optB88-vdW": "325 to 400 °C", "RPBE": "none", "agreement": "The functionals disagree on whether there is one.", "rev-vdW-DF2, if every adsorbate crowds every other": "325 °C", "what the precursor's own deposition leaves of each window if its carbon can also become graphite with no barrier": {"rev-vdW-DF2": "none", "r²SCAN+rVV10": "none", "optB88-vdW": "none"}, "caveat": "Within rev-vdW-DF2's window, a long dose of the precursor by itself favours solid C. It might go on decomposing on that solid, which the model can't show, so a real window may end far lower.", "solids_within_a_cycle": "At 375 °C rev-vdW-DF2 favours solid C after Rh(acac)(CO)2, by 0.97 eV an atom. The model keeps such atoms on top, for another dose to remove, so a real film may be less pure, or that solid.", "self-limited growth, without the window's other conditions": {"rev-vdW-DF2": "125 to 400 °C", "r²SCAN+rVV10": "150 to 400 °C", "optB88-vdW": "150 to 400 °C", "RPBE": "350 to 400 °C"}}}